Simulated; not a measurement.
{"formula": "ReOs3", "space_group": "P6_3/mmc", "property": "relaxed structure and formation energy", "method": {"name": "r²SCAN", "program": "dft", "known_error": "On alloys and other crystals with few anions or none in our tests, it missed measured formation enthalpies by 0.05 eV per atom and volumes by 1.5% on average. Its competing phases and elements may have used any of our builds. Put on one zero, their energies agreed within 0.13 meV per atom in nine of ten, but about one magnetic run in fifty ended in another state."}, "notes": ["A learned potential took the relaxation's first steps, and DFT finished it. No distortion of lower symmetry was looked for, except any that an order of spins or orbitals brings, so the crystal may be unstable against one.", "The values with spin–orbit coupling rest on a further run, with no atom moved. All the others leave it out.", "The hull is built from a list of measured and predicted phases of these elements, in the same method. Most of those were relaxed by a learned potential and then loosely by DFT, which in a few left the potential's cell as it was.", "In our tests the cohesive energies of 22 transition metals missed by 0.4 eV per atom on average, and a compound carries its elements' errors in proportion.", "The states at the Fermi level are averaged over about 0.1 eV.", "The formation energy is relative to hcp Re and hcp Os.", "Our list of phases has no other structure of this formula, so none was compared.", "The relaxed crystal is itself among the listed phases, one from the Materials Project."], "structure": {"cell": {"a": 5.493, "c": 4.333}, "sites": [["Re", "2c", "1/3", "2/3", 0.25], ["Os", "6h", 0.8327, 0.6654, 0.25]], "relaxed_in": "r²SCAN", "before_relaxation": {"source": "a calculated one from the Materials Project", "space_group": "P6_3/mmc", "cell": {"a": 5.51, "c": 4.341}, "sites": [["Re", "2c", "1/3", "2/3", 0.25], ["Os", "6h", 0.8328, 0.6656, 0.25]]}}, "values": {"formation_energy_eV_per_atom": -0.091, "energy_above_hull_meV_per_atom": 0, "cohesive_energy_eV_per_atom": 8.07, "band_gap_eV": 0.0, "states_at_fermi_level_per_eV_per_atom": 0.55, "unenhanced_sommerfeld_coefficient_mJ_per_K2_per_mol_of_atoms": 1.29, "density_g_per_cm3": 22.2, "volume_Å3_per_atom": 14.15, "magnetic_order": "none", "formation_energy_with_spin_orbit_eV_per_atom": -0.091, "band_gap_with_spin_orbit_eV": 0.0, "states_at_fermi_level_with_spin_orbit_per_eV_per_atom": 0.57, "dimensions_of_bonding": 3, "is_polar": false, "nearest_neighbours_Å": {"Re–Os": 2.68}, "neighbours": {"Re": "12 Os (6 at 2.68 and 6 at 2.75 Å) [anticuboctahedron]", "Os": "4 Re (2 at 2.68 and 2 at 2.75 Å) and 8 Os (4 at 2.69, 2 at 2.74 and 2 at 2.76 Å) [anticuboctahedron]"}, "shortest_distances_of_other_pairs_Å": {"Re–Re": 3.84}, "lowest_mixture_of_other_formulas": [{"formula": "Re3Os5", "space_group": "Amm2", "share_of_atoms": 0.667, "formation_energy_eV_per_atom": -0.098, "structure_is_from": "our own calculations"}, {"formula": "Os", "share_of_atoms": 0.333}], "energy_above_that_mixture_meV_per_atom": -26}, "notes_on_the_results": {"notes": ["No lower state came from starting with parallel spins."]}, "run_times": {"relaxation_and_ground_state": ["r²SCAN single point, 5 runs (8 atoms): from 6 s (392 k-points, light settings) to 10 s (392 k-points, spin-polarised, light settings) on 4 vCPUs, summing to 37 s.", "r²SCAN relaxation (8 atoms, 441 k-points, 6 steps): 6 s on 4 vCPUs (AMD EPYC 9R45).", "r²SCAN single point with band energies (8 atoms, 441 k-points, bands at 166 k-points): 13 s on 4 vCPUs (AMD EPYC).", "r²SCAN single point with density of states (8 atoms, 189 k-points, 1,512-point k-mesh for the density of states): 10 s on 4 vCPUs (Intel Xeon 6975P-C).", "r²SCAN+SOC single point with density of states (8 atoms, 189 k-points, 1,512-point k-mesh for the density of states): 66 s on 4 vCPUs (AMD EPYC 7R43).", "Together these used 8.8 vCPU-minutes."]}}